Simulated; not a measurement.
{"formula": "Bi12GeO20", "space_group": "I23", "property": "vacancy", "of": {"defect": "Ge vacancy", "charge": 0}, "method": {"name": "r²SCAN supercell, relaxed in a fixed cell", "program": "dft", "known_error": "In 25 pure metals the vacancy's energy was 0.3 eV from the measured one on average and up to 1.1 eV off, and five vacancies other than O's in compounds with a gap were 0.2 to 1.1 eV too low; no alloy or metallic compound was checked, and of magnetic compounds only two oxides, whose O vacancies were 0.3 and 0.9 eV too high."}, "notes": ["It is in a supercell of 66 atoms that repeats every 10.2 Å.", "In the compound the chemical potential of Ge is at most its element's, and wherever it is lower, the vacancy costs less by as much.", "Only the neutral defect was calculated, though in a crystal with a gap a charged one may cost less.", "The values leave out spin–orbit coupling.", "The remaining notes are on the crystal's structure and ground state.", "With spin–orbit coupling a gap in r²SCAN is usually too narrow, so it needn't be nearer the real one than the gap without."], "caution": "Some of these results are doubtful; see the notes after them.", "structure": {"cell": {"a": 10.191}, "sites": [["Bi", "24f", 0.0165, 0.1762, 0.6813], ["Ge", "2a", 0, 0, 0], ["O", "8c", 0.1004, 0.1004, 0.1004], ["O", "8c", 0.3049, 0.3049, 0.3049], ["O", "24f", 0.0127, 0.3663, 0.2514]], "relaxed_in": "r²SCAN", "starting_structure": "a measured one from the Crystallography Open Database"}, "values": {"formation_energy_with_its_atom_put_in_its_element_eV": 7.72, "the_same_with_no_atom_moved_eV": 11.74, "element_as": "Ge (space group Fd-3m)", "change_of_net_moment_muB": 2.0}, "ground_state": {"method": "r²SCAN", "program": "dft", "energy_above_hull_meV_per_atom": 0, "magnetic_order": "none"}, "notes_on_the_results": {"notes": ["Relaxing moves the nearest atoms: 4 O by between 0.76 Å inwards and 0.54 Å outwards. The distances that shorten by 0.4 Å or more, to under 3.6 Å, are 1 O–O from 2.89 to 1.21 Å, 2 Bi–O from 2.64 to 2.22 Å and 2 O–O from 3.61 to 3.19 Å.", "The crystal's gap in r²SCAN is 2.94 eV, and the vacancy leaves 2.0 empty states in it, about 0.8 eV above the valence band.", "Many real oxides, nitrides and halides trap a hole on one or two anions beside a cation's vacancy, and a functional without exact exchange tends to spread it. So such a vacancy's empty levels may lie much deeper in the gap, and nothing here shows that it is a shallow acceptor.", "A learned potential (PET-OMat) gave DFT its first guess. It also pushed the atoms around this vacancy to look for other minima, and the lowest that it reached in that way led DFT to the form that counts. Such a search can miss a still lower one. Two further starting structures for DFT had a new bond or two between the vacancy's anions. Those gave no clearly lower form. Also relaxed: the same site from a starting structure with bonded anions, 1.51 eV higher (its largest move is O's 0.84 Å, its shortest new contact is O–O at 1.48 Å and its highest filled level lies about 1.1 eV above the valence band); the same site from the undistorted crystal, 2.88 eV higher (its largest move is O's 0.72 Å).", "The remaining notes are on the crystal's structure and ground state.", "The ground state's band edges weren't searched for again with spin–orbit coupling, so its gap with that may be too wide.", "Without spin–orbit coupling, a wide gap in r²SCAN of an oxide of Bi is typically within about 10% of the measured edge of absorption."]}, "run_times": {"this_property": ["The learned potential PET-OMat, relaxations of a supercell with a vacancy (65 atoms, 1 defect position): 60 s on 16 vCPUs (AMD EPYC).", "r²SCAN relaxation in a fixed cell, 8 runs (2×2×2 k-mesh): from 36 s (65 atoms, 8 steps) to 1.9 min (65 atoms, spin-polarised, 10 steps) on 16 vCPUs (AMD EPYC), summing to 9.6 min.", "r²SCAN single point, 15 runs (65 atoms, spin-polarised): from 25 s to 3.4 min (both of those: 2×2×2 k-mesh) on 16 vCPUs, summing to 15 min.", "r²SCAN single point, 2 runs (33 atoms): 23 s (16 k-points) and 36 s (54 k-points) on 4 vCPUs (AMD EPYC).", "r²SCAN single point (65 atoms, 2×2×2 k-mesh, spin-polarised): 2.5 min on 32 vCPUs (AMD EPYC).", "Together these used 8.2 vCPU-hours.", "Its runs, timed or not, include those on the perfect crystal, but not any shared ones behind its element's energy."]}}